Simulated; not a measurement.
{"formula": "Na4Ga3Si3O12Br", "space_group": "P-43n", "property": "Raman spectrum", "method": {"name": "harmonic modes at Γ, from force constants, Born charges and Raman tensors by perturbation theory in r²SCAN, with Placzek's formula for a powder's areas at 532 nm and 300 K, off resonance", "program": "The DFT code, with our own scripts for the modes, their symmetries and their areas", "known_error": "In our tests on 40 insulators, half of 110 measured Raman lines were met within 1.4%, and nine in ten within 7%; the line of largest area was the one that is measured strongest in 8 of 10 crystals (whose spectra we took from memory), and no efficiency was set against a measured one."}, "notes": ["Strongest means of largest area. Widths aren't calculated, and a narrow line may stand taller.", "Only a few kinds of bond are examined in naming a mode's motion, so it may also stretch others.", "Polar modes are given at their transverse frequencies, with only the Raman area that is scattered within about 15 cm⁻¹ of those. Their longitudinal and oblique waves scatter at other frequencies, and are left out of the lines, the total and the shares.", "The remaining notes are on the crystal's structure and ground state.", "The gap in r²SCAN is typically 20 to 30% too narrow, by our tests."], "structure": {"cell": {"a": 9.001}, "sites": [["Na", "8e", 0.181, 0.181, 0.181], ["Ga", "6c", 0.25, 0.5, 0], ["Si", "6d", 0.25, 0, 0.5], ["O", "24i", 0.0696, 0.365, 0.6518], ["Br", "2a", 0, 0, 0]], "relaxed_in": "r²SCAN", "starting_structure": "a calculated one from the Materials Project"}, "values": {"lines_allowed_by_symmetry": 32, "strongest_line_cm-1": 470, "strongest_line_percent_of_area": 62, "strongest_line_efficiency_1e-9_per_cm_per_sr": 42, "total_efficiency_1e-9_per_cm_per_sr": 68, "lines": [{"frequency_cm-1": 67, "symmetry": "T2", "area_percent_of_strongest": "<1", "kinetic_energy_and_motion": "Br 63%"}, {"frequency_cm-1": 89, "symmetry": "T2", "area_percent_of_strongest": "<1", "kinetic_energy_and_motion": "O 45%, Ga 31%"}, {"frequency_cm-1": 115, "symmetry": "T2", "area_percent_of_strongest": 1, "kinetic_energy_and_motion": "O 58%, Ga 18%"}, {"frequency_cm-1": 120, "symmetry": "E", "area_percent_of_strongest": "<1", "kinetic_energy_and_motion": "O 36%, Ga 34%, Na 25%"}, {"frequency_cm-1": 143, "symmetry": "T2", "area_percent_of_strongest": 1, "kinetic_energy_and_motion": "Na 38%, Ga 27%, O 23%"}, {"frequency_cm-1": 176, "symmetry": "A1", "area_percent_of_strongest": 5, "kinetic_energy_and_motion": "Na 84%, O 16%"}, {"frequency_cm-1": 179, "symmetry": "T2", "area_percent_of_strongest": 4, "kinetic_energy_and_motion": "Na 73%"}, {"frequency_cm-1": 186, "symmetry": "E", "area_percent_of_strongest": "<1", "kinetic_energy_and_motion": "Na 97%"}, {"frequency_cm-1": 195, "symmetry": "T2", "area_percent_of_strongest": 2, "kinetic_energy_and_motion": "Na 51%, Ga 22%, O 20%"}, {"frequency_cm-1": 207, "symmetry": "T2", "area_percent_of_strongest": "<1", "kinetic_energy_and_motion": "Na 61%, O 26%"}, {"frequency_cm-1": 229, "symmetry": "E", "area_percent_of_strongest": "<1", "kinetic_energy_and_motion": "Na 72%"}, {"frequency_cm-1": 246, "symmetry": "T2", "area_percent_of_strongest": 4, "kinetic_energy_and_motion": "O 51%, Ga 28%, Na 19%"}, {"frequency_cm-1": 262, "symmetry": "A1", "area_percent_of_strongest": 16, "kinetic_energy_and_motion": "O 85%, Na 15%"}, {"frequency_cm-1": 271, "symmetry": "E", "area_percent_of_strongest": "<1", "kinetic_energy_and_motion": "O 80%"}, {"frequency_cm-1": 293, "symmetry": "T2", "area_percent_of_strongest": 7, "kinetic_energy_and_motion": "O 67%, Ga 26%"}, {"frequency_cm-1": 313, "symmetry": "E", "area_percent_of_strongest": "<1", "kinetic_energy_and_motion": "O 65%, Ga 33%"}, {"frequency_cm-1": 346, "symmetry": "T2", "area_percent_of_strongest": "<1", "kinetic_energy_and_motion": "O 57%, Ga 23%, Si 18%"}, {"frequency_cm-1": 353, "symmetry": "T2", "area_percent_of_strongest": "<1", "kinetic_energy_and_motion": "O 60%, Si 17%, Ga 16%"}, {"frequency_cm-1": 452, "symmetry": "T2", "area_percent_of_strongest": "<1", "kinetic_energy_and_motion": "O 64%, Si 33%; bends SiO₄ groups"}, {"frequency_cm-1": 470, "symmetry": "A1", "area_percent_of_strongest": 100, "kinetic_energy_and_motion": "O 99%; bends SiO₄ groups"}, {"frequency_cm-1": 473, "symmetry": "E", "area_percent_of_strongest": 1, "kinetic_energy_and_motion": "O 92%; bends SiO₄ groups"}, {"frequency_cm-1": 486, "symmetry": "E", "area_percent_of_strongest": "<1", "kinetic_energy_and_motion": "O 76%, Si 20%; bends SiO₄ groups"}, {"frequency_cm-1": 541, "symmetry": "E", "area_percent_of_strongest": 2, "kinetic_energy_and_motion": "O 68%, Si 24%; bends SiO₄ groups"}, {"frequency_cm-1": 555, "symmetry": "T2", "area_percent_of_strongest": 1, "kinetic_energy_and_motion": "O 61%, Si 20%, Ga 19%; stretches Ga–O"}, {"frequency_cm-1": 629, "symmetry": "T2", "area_percent_of_strongest": "<1", "kinetic_energy_and_motion": "O 58%, Si 30%; bends SiO₄ groups"}, {"frequency_cm-1": 639, "symmetry": "T2", "area_percent_of_strongest": 7, "kinetic_energy_and_motion": "O 61%, Si 26%; bends SiO₄ groups"}, {"frequency_cm-1": 926, "symmetry": "T2", "area_percent_of_strongest": 1, "kinetic_energy_and_motion": "O 68%, Si 32%; stretches Si–O antisymmetrically"}, {"frequency_cm-1": 942, "symmetry": "T2", "area_percent_of_strongest": 1, "kinetic_energy_and_motion": "O 65%, Si 34%; stretches Si–O antisymmetrically"}, {"frequency_cm-1": 949, "symmetry": "E", "area_percent_of_strongest": "<1", "kinetic_energy_and_motion": "O 97%; stretches Si–O symmetrically"}, {"frequency_cm-1": 953, "symmetry": "A1", "area_percent_of_strongest": 1, "kinetic_energy_and_motion": "O 100%; stretches Si–O symmetrically"}, {"frequency_cm-1": 954, "symmetry": "T2", "area_percent_of_strongest": 2, "kinetic_energy_and_motion": "O 66%, Si 34%; stretches Si–O antisymmetrically"}, {"frequency_cm-1": 1026, "symmetry": "E", "area_percent_of_strongest": 1, "kinetic_energy_and_motion": "O 69%, Si 31%; stretches Si–O antisymmetrically"}], "optical_modes_by_where_symmetry_allows_them": {"Raman": "4A1 + 10E", "Raman and infrared": "18T2", "neither Raman nor infrared": "6A2 + 17T1"}, "mean_electronic_permittivity": 2.38}, "ground_state": {"method": "r²SCAN", "program": "dft", "energy_above_hull_meV_per_atom": 0, "magnetic_order": "none"}, "notes_on_the_results": {"notes": ["In the vibration at 470 cm⁻¹, with the largest move of an atom taken as 0.1 Å, the first-order changes of length include +0.03 Å for Si–O (1.63 Å long), +0.05 Å for Ga–O (1.82 Å long), −0.09 Å for Na–O (2.30 Å long) and +0.02 Å for Na–Br (2.82 Å long).", "A separate calculation of its harmonic spectrum, by frozen waves, found no imaginary mode at its own wavevectors."]}, "run_times": {"this_property": ["r²SCAN DFPT Γ-point phonons, permittivity and Born charges with their ground state (46 atoms, 3×3×3 k-mesh, further k-points of its own for the field's response): 4.8 min on 16 vCPUs (Intel Xeon).", "r²SCAN DFPT Raman tensors and χ⁽²⁾ with their ground state (46 atoms, 2×2×2 k-mesh, 3×3×3 k-mesh for the density and further k-points of its own for the field's response): 3.0 min on 16 vCPUs (Intel Xeon).", "Together these used 2.1 vCPU-hours."]}}